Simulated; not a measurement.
{"formula": "BaAgSb", "space_group": "P-6m2", "property": "effective masses", "method": {"name": "r²SCAN+rVV10 without spin–orbit coupling or phonons, as the bare bands' conductivity masses, averaged over each edge's carriers at 300 K", "program": "The DFT code and BoltzTraP2 26.3.1", "known_error": "In our tests against HSE06 with spin–orbit coupling, r²SCAN's mean masses were 8% off for the electrons of 12 semiconductors and 13% off for the holes of nine, which were mostly too light."}, "notes": ["A carrier's mass is the harmonic mean over directions.", "The distance to the next band is the least at one k-point, among the states within 0.1 eV of the edge.", "Spin–orbit coupling on its heavy atoms can change the masses markedly.", "Spin–orbit coupling splits a degenerate valence top, and can make the holes' density-of-states mass lighter.", "The remaining notes are on the crystal's structure and ground state.", "With spin–orbit coupling a gap in r²SCAN+rVV10 is usually too narrow, so it needn't be nearer the real one than the gap without."], "caution": "The crystal's structure or ground state is in some doubt; see the notes after the results.", "structure": {"cell": {"a": 4.827, "c": 13.933}, "sites": [["Ba", "1a", 0, 0, 0], ["Ba", "2g", 0, 0, 0.3345], ["Ag", "1d", "1/3", "2/3", 0.5], ["Ag", "2i", "2/3", "1/3", 0.167], ["Sb", "1f", "2/3", "1/3", 0.5], ["Sb", "2h", "1/3", "2/3", 0.1696]], "relaxed_in": "r²SCAN+rVV10", "starting_structure": "a calculated one from the Alexandria database"}, "values": {"electron_mass_mₑ": 0.59, "electron_masses_by_direction_mₑ": {"in the ab plane": 0.43, "along c": 2.3}, "electron_density_of_states_mass_mₑ": 1.7, "effective_density_of_conduction_states_at_300_K_per_cm3": 5.5e+19, "conduction_bottom_at": "M", "distance_to_the_next_conduction_band_eV": 0.01, "hole_mass_mₑ": 0.17, "hole_masses_by_direction_mₑ": {"in the ab plane": 0.13, "along c": 0.65}, "hole_density_of_states_mass_mₑ": 0.33, "effective_density_of_valence_states_at_300_K_per_cm3": 4.8e+18, "valence_top_at": "A", "distance_to_the_next_valence_band_eV": 0.0}, "ground_state": {"method": "r²SCAN+rVV10", "program": "dft", "energy_above_hull_meV_per_atom": 11, "magnetic_order": "none"}, "notes_on_the_results": {"notes": ["Two bands meet at the valence top, to within 5 meV.", "The remaining notes are on the crystal's structure and ground state.", "The crystal lies 11 meV per atom above another structure of this formula, one from the Materials Project in space group P6_3/mmc.", "In r²SCAN+rVV10, a gap as narrow as this crystal's is often half the real one, or less."]}, "run_times": {"this_property": ["r²SCAN+rVV10 single point with band energies (9 atoms, 147 k-points, bands at 24 k-points): 18 s on 4 vCPUs (AMD EPYC).", "r²SCAN+rVV10 single point with band energies, 5 runs (9 atoms, 147 k-points): from 11 s (bands at 172 k-points) to 32 s (bands at 320 k-points) on 16 vCPUs (AMD EPYC), summing to 97 s.", "BoltzTraP2, band interpolation and Boltzmann transport (9 atoms, 7 bands, 549 irreducible k-points): 22 s on 4 vCPUs (AMD EPYC).", "Together these used 29 vCPU-minutes."]}}